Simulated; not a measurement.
{"material": "amorphous SiO₂/largely crystalline HfO₂ with an oxide layer of La, at 10.9×10¹⁴ cations/cm²", "family": "thinner and thicker dipole layers between amorphous silica and largely crystalline hafnia", "design": {"dopant": "La", "codopant": null, "share": 50, "cations": 12}, "added_cations_1e14_per_cm2": {"La": 10.88}, "method": "Learned potentials made this structure. NEP89 quenched the two films, and PET-MAD relaxed them, and then, with every mass set to 25 u, melted the middle of the stack at 5000 K, held it at 3200 K for 4.5 ps, cooled it to 1400 K in 9 ps and then to 100 K, and relaxed it. r²SCAN at 500 eV (PAW, Γ point, dipole correction) then relaxed it for up to 12 steps, towards 0.12 eV/Å. Atoms tagged 0 stayed where the potentials put them, and those tagged 2 moved as one body. The undoped stacks' and crystalline oxides' values were calculated beforehand in the DFT code, with the same PAW files. A threshold shift is the vacuum step of a blank, which is the same stack with a layer of HfO₂, less this stack's. The blank's layer has as many cations as this one. What HSE06 adds to the blank is taken from a blank with eight. No cell was tested for whether bonds still join the silica to the hafnia.", "check_against_measurements": "At this dose the method failed its check. With La, Al and Y, mean shifts from the blank were 0.37 V off, where predicting no shift gives 0.29, though the three came out in the measured order. From the stack with no layer, which wasn't the check's zero, they were 0.20 V off. The measured values were interpolated or scaled from other doses, and the other elements and quantities are unchecked at this one. Measured with La alone, in other stacks: −55 mV for each 10¹⁴/cm² (Suarez-Segovia et al., IEEE Electron Device Letters), and −0.35 V from a cap of unknown dose (Sato et al., VLSI Symposium 2008).", "limits": "There is no silicon channel, gate metal or fixed charge, and the layer was put at the interface by hand. The potentials have no explicit long-range electrostatics. PET-MAD's energies favour large dipoles more than r²SCAN's do, so it probably exaggerates differences between layers. The slab's free faces can set its gap. The melt's height is fixed by an assumed volume for each oxide, which the added thickness mostly repeats.", "note": "This is one small glass. Its step scatters from glass to glass by 0.6 to 1.2 V, depending on the layer, so only the mean of many is a prediction. A state's shares are as the DFT code divides it among the atoms, and another division would give other shares.", "zero_of_the_shifts": "The blank only adds HfO₂ to HfO₂, which should shift nothing, yet its vacuum step lies 0.41 ± 0.05 V from that of the stack with no layer, for an unknown cause. So the zero of these shifts is unsure by about that much, and those from the blank were mostly more negative than the measured ones.", "threshold_shift_of_all_cells_V": {"mean": -0.911, "standard_error": 0.063, "cells": 128, "mean_from_the_stack_with_no_layer": -0.501}, "r2SCAN": {"vacuum_step_hafnia_less_silica_eV": -1.014, "slab_gap_eV": 4.112, "highest_filled_state_shares": {"Si": 0.0, "O": 0.91, "Hf": 0.01, "La": 0.07}, "lowest_empty_state_shares": {"Si": 0.0, "O": 0.53, "Hf": 0.31, "La": 0.15}, "threshold_shift_V": -0.44, "largest_force_left_eV_per_angstrom": 0.116, "dopants": {"La": {"effective_coordination_number": 5.37, "oxygen_bond_angstrom": 2.438, "share_of_its_oxygens_on_Si": 0.47, "share_of_its_oxygens_on_Hf": 0.42}}, "Si_O_Si_bridges": 41, "oxygens_on_one_Si": 14, "O_O_bonds": 0}, "structure_from_the_learned_potentials": {"cell_angstrom": [10.5, 10.5, 31.0], "elements": "Si O Si O O O O O O Si O O Si O O O Si O O O Si O O O Si O O O O O Si O Si Si Si Si Si Si O O O O O Si Si O O O Si O O Si O Si Si O O Si O Si O O O O Si O O O O O Si O O O O Hf O O O O Hf O O Hf O Hf Hf O O O O O Hf O Hf O Hf O Hf Hf Hf O Hf O Hf O Hf O Hf O O Hf O O Hf O Hf O O O O O O Hf Hf Hf Hf O O O O Hf O O O O O O O O O Hf O O O La La O La O O O O O O La O O O O La O O La La La La O La O O La O La", "tags": "110101100111101110000000111110101111000111001001001010011001101110010001122221121222121211112112111212122211222112112211121112211222222211112212111111111111111111111111111111", "positions_angstrom": [[6.206, 3.796, 11.77], [0.967, 1.258, 15.764], [9.562, 9.841, 6.47], [3.832, 7.184, 11.687], [8.583, 8.67, 5.862], [1.584, 5.947, 11.864], [3.039, 1.303, 11.221], [3.155, 3.699, 8.025], [9.185, 4.072, 5.765], [5.303, 6.462, 11.57], [1.486, 10.459, 9.632], [8.318, 0.474, 12.232], [7.507, 7.626, 9.686], [2.905, 9.26, 7.758], [3.881, 9.562, 10.209], [6.159, 3.122, 10.27], [2.543, 9.268, 9.341], [1.441, 1.63, 7.461], [7.373, 2.01, 5.945], [2.531, 6.176, 7.475], [7.741, 3.559, 6.396], [5.068, 5.57, 7.755], [2.299, 7.861, 5.534], [6.284, 1.317, 8.216], [1.548, 1.298, 10.542], [1.361, 2.731, 9.756], [8.723, 6.632, 9.842], [9.299, 1.585, 20.22], [9.249, 2.923, 12.664], [8.574, 0.166, 7.487], [7.11, 9.98, 11.75], [7.752, 3.458, 8.052], [4.103, 0.042, 11.494], [7.146, 2.434, 9.182], [9.34, 7.195, 13.991], [9.176, 1.741, 11.591], [7.122, 0.737, 6.96], [2.515, 6.272, 5.857], [0.587, 4.054, 7.48], [3.893, 10.108, 13.006], [0.226, 1.201, 11.472], [3.282, 5.582, 9.833], [2.121, 0.061, 5.557], [1.067, 1.28, 5.892], [6.425, 7.942, 14.1], [4.037, 5.784, 5.381], [10.129, 0.573, 5.557], [1.937, 7.863, 9.912], [3.575, 5.255, 8.309], [0.416, 9.106, 6.982], [10.028, 8.347, 14.905], [7.108, 8.424, 6.561], [5.237, 4.96, 15.569], [5.492, 5.781, 6.194], [1.964, 9.177, 6.432], [7.546, 9.041, 10.539], [5.758, 0.362, 11.424], [1.657, 3.068, 8.197], [7.347, 8.009, 8.12], [4.338, 3.632, 15.986], [6.125, 6.925, 10.296], [6.373, 9.893, 6.402], [5.827, 6.829, 13.072], [6.083, 2.834, 13.072], [2.543, 6.655, 10.808], [0.985, 2.749, 5.183], [1.237, 5.369, 5.309], [8.449, 1.987, 10.118], [6.233, 7.219, 5.928], [6.572, 4.59, 5.868], [0.334, 4.105, 5.88], [4.943, 4.874, 11.765], [0.058, 5.279, 17.394], [2.287, 8.153, 23.997], [0.524, 3.22, 25.812], [4.036, 7.04, 24.284], [5.782, 5.633, 23.798], [0.557, 1.633, 22.154], [4.027, 1.496, 22.078], [7.54, 0.413, 25.749], [5.712, 0.135, 21.607], [4.032, 3.224, 25.81], [0.53, 0.411, 25.755], [4.03, 1.789, 24.285], [0.695, 8.089, 18.322], [0.536, 7.037, 24.29], [9.253, 5.529, 21.627], [7.528, 3.222, 25.808], [9.16, 3.071, 15.882], [6.125, 6.463, 19.87], [3.932, 9.55, 21.508], [2.293, 4.242, 20.106], [9.278, 4.372, 25.385], [7.479, 1.56, 22.172], [5.894, 5.468, 21.624], [2.274, 0.376, 23.8], [9.259, 0.35, 21.771], [4.059, 6.195, 22.119], [9.042, 3.895, 17.775], [2.278, 4.372, 25.385], [2.277, 0.326, 21.639], [5.78, 2.904, 23.99], [0.648, 8.084, 20.367], [4.028, 5.663, 25.751], [0.526, 1.786, 24.283], [4.042, 8.472, 25.812], [7.383, 7.966, 20.199], [0.531, 6.829, 22.121], [5.781, 4.373, 25.379], [7.536, 8.472, 25.81], [5.786, 8.156, 23.988], [3.86, 9.034, 19.382], [0.413, 4.342, 21.842], [9.279, 5.632, 23.804], [2.178, 5.545, 21.663], [9.727, 5.616, 14.246], [9.289, 9.625, 25.381], [9.289, 8.154, 23.996], [5.598, 3.851, 20.479], [5.807, 9.268, 19.915], [5.442, 8.164, 15.324], [0.541, 8.469, 25.817], [2.292, 6.971, 20.25], [7.448, 2.833, 20.476], [0.499, 2.94, 20.351], [7.531, 1.788, 24.279], [5.789, 9.622, 25.38], [7.499, 6.851, 22.09], [1.967, 9.621, 19.916], [5.783, 0.38, 23.798], [7.527, 5.665, 25.757], [7.536, 7.039, 24.284], [4.032, 0.413, 25.753], [2.277, 2.9, 24.0], [9.284, 0.379, 23.794], [2.272, 5.628, 23.802], [0.306, 9.585, 21.684], [7.641, 4.312, 21.925], [7.542, 8.261, 18.171], [7.88, 5.367, 17.003], [0.53, 5.661, 25.762], [2.287, 9.622, 25.385], [0.358, 2.76, 18.238], [9.278, 2.907, 23.992], [7.766, 7.198, 14.692], [7.705, 4.273, 14.532], [9.469, 7.42, 17.08], [7.462, 4.777, 12.053], [9.684, 5.423, 11.443], [9.264, 7.44, 12.436], [3.482, 3.918, 17.366], [3.282, 3.483, 14.734], [7.538, 2.675, 18.407], [9.388, 10.326, 17.206], [7.238, 0.455, 15.51], [2.214, 5.948, 18.027], [3.87, 0.18, 18.33], [9.301, 7.1, 20.146], [2.14, 5.892, 15.652], [7.728, 9.582, 21.45], [3.388, 5.85, 13.973], [6.774, 9.251, 13.19], [3.951, 7.563, 18.048], [9.486, 0.343, 14.948], [4.062, 2.512, 19.293], [1.049, 0.426, 17.904], [0.999, 3.594, 15.689], [9.188, 4.216, 19.913], [5.913, 6.674, 17.239], [2.011, 1.593, 20.043], [6.058, 1.306, 20.029], [7.136, 0.37, 17.777], [5.229, 2.313, 16.227], [5.323, 0.911, 14.324]]}, "structure_after_r2SCAN": {"cell_angstrom": [10.5, 10.5, 31.0], "elements": "Si O Si O O O O O O Si O O Si O O O Si O O O Si O O O Si O O O O O Si O Si Si Si Si Si Si O O O O O Si Si O O O Si O O Si O Si Si O O Si O Si O O O O Si O O O O O Si O O O O Hf O O O O Hf O O Hf O Hf Hf O O O O O Hf O Hf O Hf O Hf Hf Hf O Hf O Hf O Hf O Hf O O Hf O O Hf O Hf O O O O O O Hf Hf Hf Hf O O O O Hf O O O O O O O O O Hf O O O La La O La O O O O O O La O O O O La O O La La La La O La O O La O La", "tags": "110101100111101110000000111110101111000111001001001010011001101110010001122221121222121211112112111212122211222112112211121112211222222211112212111111111111111111111111111111", "positions_angstrom": [[6.15, 3.806, 11.697], [0.666, 1.575, 15.593], [9.562, 9.841, 6.47], [3.857, 7.233, 11.618], [8.583, 8.67, 5.862], [1.57, 6.049, 11.88], [2.983, 1.325, 11.228], [3.155, 3.699, 8.025], [9.185, 4.072, 5.765], [5.298, 6.454, 11.474], [1.464, 10.48, 9.605], [8.251, 0.521, 12.215], [7.478, 7.671, 9.688], [2.905, 9.26, 7.758], [3.862, 9.601, 10.186], [6.088, 3.107, 10.217], [2.523, 9.293, 9.331], [1.441, 1.63, 7.461], [7.373, 2.01, 5.945], [2.531, 6.176, 7.475], [7.741, 3.559, 6.396], [5.068, 5.57, 7.755], [2.299, 7.861, 5.534], [6.284, 1.317, 8.216], [1.505, 1.308, 10.529], [1.336, 2.746, 9.748], [8.746, 6.739, 9.831], [8.994, 1.814, 20.091], [9.279, 2.917, 12.702], [8.574, 0.166, 7.487], [7.02, 10.045, 11.751], [7.752, 3.458, 8.052], [4.05, 0.069, 11.476], [7.126, 2.438, 9.173], [9.247, 7.392, 13.923], [9.151, 1.772, 11.59], [7.122, 0.737, 6.96], [2.515, 6.272, 5.857], [0.587, 4.054, 7.48], [3.815, 10.095, 12.973], [0.177, 1.19, 11.437], [3.231, 5.586, 9.823], [2.121, 0.061, 5.557], [1.067, 1.28, 5.892], [6.313, 7.976, 14.005], [4.037, 5.784, 5.381], [10.129, 0.573, 5.557], [1.92, 7.888, 9.89], [3.575, 5.255, 8.309], [0.416, 9.106, 6.982], [9.907, 8.542, 14.84], [7.108, 8.424, 6.561], [5.19, 5.059, 15.358], [5.492, 5.781, 6.194], [1.964, 9.177, 6.432], [7.416, 9.086, 10.538], [5.683, 0.444, 11.423], [1.657, 3.068, 8.197], [7.347, 8.009, 8.12], [4.179, 3.876, 15.944], [6.107, 6.893, 10.186], [6.373, 9.893, 6.402], [5.953, 6.833, 12.908], [6.002, 2.896, 13.031], [2.536, 6.692, 10.792], [0.985, 2.749, 5.183], [1.237, 5.369, 5.309], [8.424, 2.034, 10.124], [6.233, 7.219, 5.928], [6.572, 4.59, 5.868], [0.334, 4.105, 5.88], [4.906, 4.889, 11.688], [-0.204, 5.472, 17.124], [1.974, 8.367, 23.87], [0.212, 3.434, 25.686], [3.723, 7.254, 24.157], [5.469, 5.847, 23.671], [0.242, 1.874, 22.031], [3.731, 1.722, 21.953], [7.228, 0.627, 25.622], [5.387, 0.368, 21.477], [3.719, 3.438, 25.684], [0.218, 0.625, 25.628], [3.717, 2.003, 24.159], [0.438, 8.22, 18.214], [0.223, 7.251, 24.164], [8.959, 5.772, 21.493], [7.215, 3.437, 25.681], [8.844, 3.272, 15.773], [5.815, 6.666, 19.768], [3.589, 9.791, 21.373], [1.99, 4.499, 19.984], [8.966, 4.586, 25.259], [7.172, 1.794, 22.048], [5.595, 5.682, 21.518], [1.962, 0.59, 23.674], [8.95, 0.582, 21.645], [3.762, 6.433, 22.007], [8.823, 4.106, 17.659], [1.965, 4.586, 25.259], [1.959, 0.56, 21.502], [5.467, 3.118, 23.864], [0.348, 8.324, 20.241], [3.716, 5.878, 25.625], [0.213, 2.0, 24.157], [3.73, 8.686, 25.685], [7.055, 8.196, 20.081], [0.226, 7.073, 21.99], [5.468, 4.588, 25.253], [7.223, 8.686, 25.683], [5.474, 8.37, 23.862], [3.526, 9.253, 19.246], [0.117, 4.593, 21.742], [8.966, 5.846, 23.678], [1.885, 5.8, 21.532], [9.618, 5.781, 14.11], [8.976, 9.839, 25.254], [8.977, 8.368, 23.87], [5.297, 4.06, 20.399], [5.46, 9.476, 19.834], [5.148, 7.989, 15.089], [0.228, 8.683, 25.691], [2.019, 7.245, 20.149], [7.161, 3.07, 20.357], [0.221, 3.184, 20.261], [7.219, 2.002, 24.153], [5.476, 9.836, 25.254], [7.182, 7.081, 21.97], [1.628, 9.876, 19.768], [5.471, 0.594, 23.671], [7.214, 5.879, 25.631], [7.223, 7.253, 24.158], [3.72, 0.627, 25.627], [1.964, 3.114, 23.874], [8.972, 0.593, 23.667], [1.96, 5.842, 23.675], [-0.002, 9.828, 21.563], [7.358, 4.547, 21.796], [7.18, 8.47, 18.061], [7.632, 5.594, 16.953], [0.217, 5.875, 25.636], [1.975, 9.836, 25.259], [0.102, 3.008, 18.168], [8.966, 3.121, 23.865], [7.684, 7.362, 14.664], [7.456, 4.523, 14.459], [9.149, 7.676, 17.002], [7.447, 4.741, 11.927], [9.653, 5.564, 11.45], [9.157, 7.623, 12.37], [3.658, 4.484, 17.392], [3.036, 3.763, 14.787], [7.259, 2.934, 18.296], [9.162, 10.526, 17.115], [6.942, 0.59, 15.448], [1.895, 6.172, 17.911], [3.533, 0.406, 18.207], [8.988, 7.358, 20.02], [1.936, 6.152, 15.536], [7.435, 9.824, 21.288], [3.366, 6.258, 14.021], [6.65, 9.338, 13.187], [3.652, 7.801, 17.903], [9.245, 0.599, 14.843], [3.806, 2.756, 19.15], [0.818, 0.755, 17.75], [0.633, 3.982, 15.241], [8.926, 4.47, 19.795], [5.583, 6.689, 17.261], [1.747, 1.856, 19.943], [5.767, 1.535, 19.899], [6.92, 0.608, 17.715], [4.878, 2.455, 16.242], [5.07, 1.093, 14.297]]}, "run_times": ["melt and quench of 2 cells with the learned potential PET-MAD, 64 runs (174 atoms): 2,395 to 6,739 s each on 4 vCPUs (AMD EPYC, Intel Xeon).", "r²SCAN relaxation, 128 runs (174 atoms): 139 to 1,175 s each on 16 vCPUs (AMD EPYC, Intel Xeon).", "HSE06 single point, 4 runs (174 atoms): 492 to 1,382 s each on 16 vCPUs (AMD EPYC, Intel Xeon)."]}